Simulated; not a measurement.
{"formula": "Nb3AlC", "space_group": "Cmcm", "property": "surface energy and work function", "of": {"face": "(1 3 0)", "termination": "Al, with 3 Nb at 0.29 Å beneath it as cut"}, "method": {"name": "r²SCAN on a slab", "program": "dft", "known_error": "In our r²SCAN tests, work functions were 0.2 eV too low on average and up to 0.7 (37 faces of 16 crystals), and five elements' mean surface energies within 21% of measurement; compounds' are untested."}, "notes": ["The surface stress is rough: in our test on one face of a metal, it went from 0.8 to 1.9 N/m with the mesh and the thickness.", "The cut breaks 28.9 Nb–Nb (2.96 to 3.25 Å), 12.8 Nb–Al (2.71 to 3.27 Å) and 6.4 Nb–C (2.20 Å) bonds per nm², for the two new faces together.", "The slab is bare and stoichiometric. A learned potential (PET-OMat) chose its cut and starting positions, from which r²SCAN relaxed it. A reconstruction may have been missed, and no other thickness was tried."], "structure": {"cell": {"a": 3.247, "b": 10.867, "c": 8.532}, "sites": [["Nb", "4c", 0, 0.0462, 0.25], ["Nb", "8f", 0, 0.3687, 0.0468], ["Al", "4c", 0, 0.7453, 0.25], ["C", "4a", 0, 0, 0]], "relaxed_in": "r²SCAN", "starting_structure": "a calculated one from the Alexandria database", "slab": {"atoms": 50, "thickness_A": 12.1, "surface_cell": {"a": 7.3, "b": 8.53, "gamma": 90.0}}}, "values": {"surface_energy_J_per_m2": 2.27, "work_function_eV": 4.41, "tensile_surface_stress_averaged_over_directions_N_per_m": 2.1, "outer_atoms_move_out_from_slab_middle_A": {"Al": 0.18}}, "ground_state": {"method": "r²SCAN", "program": "dft", "energy_above_hull_meV_per_atom": 5, "magnetic_order": "none"}, "run_times": {"this_property": ["The learned potential PET-OMat, first guess at the structure, which DFT may not use (10 atoms): 8 s on 4 vCPUs (AMD EPYC).", "The learned potential PET-OMat, screening and relaxations of candidate slabs, 3 runs (at most 112 atoms): from 60 s (1 face) to 5.6 min (14 faces) on 16 vCPUs, summing to 7.7 min.", "r²SCAN relaxation in a fixed cell (50 atoms, 25 k-points, cell with vacuum, 6 steps): 68 s on 16 vCPUs (AMD EPYC).", "r²SCAN relaxation in a fixed cell (20 atoms, 84 k-points, cell with vacuum, 6 steps): 1.8 min on 4 vCPUs (Intel Xeon 6975P-C).", "r²SCAN single point, 3 runs: from 14 s (10 atoms, 1,360 k-points) to 57 s (20 atoms, 170 k-points, cell with vacuum) on 16 vCPUs (AMD EPYC), summing to 1.9 min.", "r²SCAN single point, 2 runs (10 atoms): 31 s (1,428 k-points) and 48 s (1,512 k-points) on 4 vCPUs.", "r²SCAN relaxation in a fixed cell (30 atoms, 60 k-points, cell with vacuum, 4 steps): 20 s on 16 vCPUs (Intel Xeon).", "r²SCAN single point (30 atoms, 119 k-points, cell with vacuum): 31 s on 16 vCPUs (Intel Xeon).", "Together these used 3.3 vCPU-hours.", "These runs were for 3 cuts of its faces together."]}}